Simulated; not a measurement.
{"formula": "NaMn(SeO4)2", "space_group": "C2/m", "property": "relaxed structure and formation energy", "method": {"name": "r²SCAN", "program": "dft", "known_error": "On oxides and halides in our tests, it missed measured formation enthalpies by 0.07 eV per atom and volumes by 1% on average. Its competing phases and elements may have used any of our builds. Put on one zero, their energies agreed within 0.13 meV per atom in nine of ten, but about one magnetic run in fifty ended in another state."}, "notes": ["The hull is built from a list of measured and predicted phases of these elements, in the same method. Most of those were relaxed by a learned potential and then loosely by DFT, which in a few left the potential's cell as it was.", "In our tests the cohesive energies of 22 transition metals missed by 0.4 eV per atom on average, and a compound carries its elements' errors in proportion.", "A label such as O1 counts that element's sites, in the structure's order.", "Through its 6 O, Na shares edges with 2 Mn, and corners with 6 Se. Through its 6 O, Mn shares edges with 2 Na, and corners with 6 Se. Through its 4 O, Se shares corners with 3 Na and 3 Mn.", "Our list of phases has no other structure of this formula, so none was compared.", "Its gap is called direct or indirect in the zone of the magnetic cell, which is twice as large as the crystal's primitive cell and folds its bands.", "r²SCAN can choose the wrong magnetic order, or give one to a crystal that really has none."], "caution": "Some of these results are doubtful; see the notes after them.", "structure": {"cell": {"a": 7.973, "b": 5.529, "c": 7.171, "beta": 94.07}, "sites": [["Na", "2a", 0, 0, 0], ["Mn", "2c", 0, 0, 0.5], ["Se", "4i", 0.3683, 0, 0.7292], ["O", "4i", 0.2345, 0, 0.5375], ["O", "4i", 0.2853, 0, 0.9267], ["O", "8j", 0.0137, 0.2556, 0.2893]], "relaxed_in": "r²SCAN", "before_relaxation": {"source": "a calculated one, made by putting other elements into a structure from the Materials Project or the Crystallography Open Database and relaxing it with the learned potential PET-OMat", "space_group": "C2/m", "cell": {"a": 8.243, "b": 5.599, "c": 7.418, "beta": 92.69}, "sites": [["Na", "2a", 0, 0, 0], ["Mn", "2c", 0, 0, 0.5], ["Se", "4i", 0.3605, 0, 0.7253], ["O", "4i", 0.2318, 0, 0.538], ["O", "4i", 0.2763, 0, 0.9204], ["O", "8j", 0.0222, 0.2548, 0.2918]]}}, "values": {"formation_energy_eV_per_atom": -1.183, "energy_above_hull_meV_per_atom": 54, "cohesive_energy_eV_per_atom": 3.86, "band_gap_eV": 1.08, "gap_is_direct": false, "least_direct_gap_eV": 1.11, "density_g_per_cm3": 3.83, "volume_Å3_per_atom": 13.14, "magnetic_order": "antiferromagnetic", "kind_of_order_is_decided_in_this_method": true, "net_moment_μB_per_formula_unit": 0.0, "dimensions_of_bonding": 3, "is_polar": false, "nearest_neighbours_Å": {"Se–O": 1.61, "Mn–O": 1.87, "Na–O": 2.37}, "neighbours": {"Na": "6 O (2 at 2.37 and 4 at 2.51 Å)", "Mn": "6 O (2 at 1.87 and 4 at 2.08 Å) [MnO₆ octahedron, uneven bonds, angles 86 to 94°]", "Se": "4 O (1 at 1.61, 2 at 1.66 and 1 at 1.68 Å) [SeO₄ tetrahedron, angles 105 to 116°]", "O1": "1 Se at 1.68 Å and 1 Mn at 1.87 Å (Se–O–Mn 134°)", "O2": "1 Se at 1.61 Å and 1 Na at 2.37 Å", "O3": "1 Se at 1.66 Å, 1 Mn at 2.08 Å (Se–O–Mn 132°) and 1 Na at 2.51 Å"}, "shortest_distances_of_other_pairs_Å": {"Na–Mn": 3.59}, "lowest_mixture_of_other_formulas": [{"formula": "Mn(SeO3)2", "space_group": "P2_1/c", "share_of_atoms": 0.562, "formation_energy_eV_per_atom": -1.199, "structure_is_from": "the Materials Project"}, {"formula": "Na2SeO4", "space_group": "Fddd", "share_of_atoms": 0.292, "formation_energy_eV_per_atom": -1.49, "structure_is_from": "the Materials Project"}, {"formula": "O2", "space_group": "C2/m", "share_of_atoms": 0.083, "formation_energy_eV_per_atom": -0.028, "structure_is_from": "the Materials Project"}, {"formula": "MnO2", "space_group": "P4_2/mnm", "share_of_atoms": 0.062, "formation_energy_eV_per_atom": -2.008, "structure_is_from": "the Materials Project"}], "energy_above_that_mixture_meV_per_atom": 54}, "notes_on_the_results": {"notes": ["A learned potential took the relaxation's first steps, and DFT finished it. Its relaxation looked for no distortion of lower symmetry, except any that an order of spins or orbitals brings. A separate calculation of its harmonic phonons, in the same method, gave an imaginary mode. That may mean that the crystal would distort at 0 K, but in a metal or a magnet it can also be only an error of that calculation. These values are for the structure as given.", "The formation energy is relative to bcc Na, antiferromagnetic δ-Mn (lower in r²SCAN than its usual form), trigonal Se and O₂ molecules.", "Without a U, the gap in r²SCAN of a compound with moments on an open d shell can be several times too narrow."]}, "run_times": {"relaxation_and_ground_state": ["The learned potential PET-OMat, first guess at the structure, which DFT may not use (12 atoms): 16 s on 4 vCPUs (AMD EPYC).", "r²SCAN single point, 9 runs (spin-polarised): from 5 s (12 atoms, 96 k-points, light settings) to 39 s (12 atoms, 128 k-points, light settings) on 4 vCPUs, summing to 3.1 min.", "r²SCAN single point, 5 runs (spin-polarised): from 8 s (24 atoms, 48 k-points, light settings) to 15 s (12 atoms, 240 k-points) on 16 vCPUs, summing to 57 s.", "r²SCAN single point (24 atoms, 128 k-points, spin-polarised): 3 s on one H100 GPU.", "r²SCAN relaxation (12 atoms, 128 k-points, spin-polarised, 9 steps): 27 s on 16 vCPUs (AMD EPYC).", "r²SCAN single point with band energies (24 atoms, 128 k-points, bands at 134 k-points, spin-polarised): 4 s on one H100 GPU.", "r²SCAN single point with band energies (24 atoms, 128 k-points, bands at 52 k-points, spin-polarised): 2.5 min on 4 vCPUs (Intel Xeon Platinum 8488C).", "Together these used 46 vCPU-minutes and 7 s of an H100."]}}